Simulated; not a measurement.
{"formula": "Mg2Pd3P2", "space_group": "C2/m", "property": "relaxed structure and formation energy", "method": {"name": "r²SCAN", "program": "dft", "known_error": "On compounds other than oxides and halides in our tests, it missed measured formation enthalpies by 0.06 eV per atom and volumes by 1.6% on average. Its competing phases and elements may have used any of our builds. Put on one zero, their energies agreed within 0.13 meV per atom in nine of ten, but about one magnetic run in fifty ended in another state."}, "notes": ["A learned potential took the relaxation's first steps, and DFT finished it. No distortion of lower symmetry was looked for, except any that an order of spins or orbitals brings, so the crystal may be unstable against one.", "The hull is built from a list of measured and predicted phases of these elements, in the same method. Most of those were relaxed by a learned potential and then loosely by DFT, which in a few left the potential's cell as it was.", "In our tests the cohesive energies of 22 transition metals missed by 0.4 eV per atom on average, and a compound carries its elements' errors in proportion.", "The states at the Fermi level are averaged over about 0.1 eV.", "A label such as Pd1 counts that element's sites, in the structure's order.", "The formation energy is relative to hcp Mg, fcc Pd (ferromagnetic in r²SCAN, unlike the real metal; the moments lower that metal by about 10 meV per Pd atom) and black P (measured enthalpies usually start from red P or else from white P, which lies higher).", "Our list of phases has no other structure of this formula, so none was compared."], "structure": {"cell": {"a": 9.968, "b": 3.676, "c": 6.651, "beta": 114.83}, "sites": [["Mg", "4i", 0.3866, 0, 0.2369], ["Pd", "2a", 0, 0, 0], ["Pd", "4i", 0.1296, 0, 0.4574], ["P", "4i", 0.3385, 0, 0.7968]], "relaxed_in": "r²SCAN", "before_relaxation": {"source": "a calculated one from the Alexandria database", "space_group": "C2/m", "cell": {"a": 10.017, "b": 3.692, "c": 6.7, "beta": 114.54}, "sites": [["Mg", "4i", 0.3855, 0, 0.2361], ["Pd", "2a", 0, 0, 0], ["Pd", "4i", 0.1293, 0, 0.4562], ["P", "4i", 0.3387, 0, 0.7959]]}}, "values": {"formation_energy_eV_per_atom": -0.613, "energy_above_hull_meV_per_atom": 81, "cohesive_energy_eV_per_atom": 3.83, "band_gap_eV": 0.0, "states_at_fermi_level_per_eV_per_atom": 0.35, "unenhanced_sommerfeld_coefficient_mJ_per_K2_per_mol_of_atoms": 0.83, "density_g_per_cm3": 6.45, "volume_Å3_per_atom": 15.8, "magnetic_order": "none", "dimensions_of_bonding": 3, "is_polar": false, "nearest_neighbours_Å": {"Pd–P": 2.34, "Mg–P": 2.76}, "neighbours": {"Mg": "4 P (1 at 2.76 and 3 at 2.84 Å) and 6 Pd (2 at 2.80, 2 at 2.90 and 2 at 2.94 Å)", "Pd1": "4 P at 2.44 Å, 2 Pd at 2.76 Å and 4 Mg at 2.94 Å", "Pd2": "3 P (1 at 2.34 and 2 at 2.61 Å), 4 Pd (1 at 2.76, 1 at 2.87 and 2 at 2.88 Å) and 4 Mg (2 at 2.80 and 2 at 2.90 Å)", "P": "5 Pd (1 at 2.34, 2 at 2.44 and 2 at 2.61 Å) and 4 Mg (1 at 2.76 and 3 at 2.84 Å)"}, "shortest_distances_of_other_pairs_Å": {"Mg–Mg": 3.27}, "lowest_mixture_of_other_formulas": [{"formula": "Mg2Pd5P2", "space_group": "P4/mmm", "share_of_atoms": 0.735, "formation_energy_eV_per_atom": -0.674, "structure_is_by_analogy": true}, {"formula": "Mg3P2", "space_group": "Ia-3", "share_of_atoms": 0.204, "formation_energy_eV_per_atom": -0.824, "structure_is_from": "the Materials Project"}, {"formula": "PdP2", "space_group": "C2/c", "share_of_atoms": 0.061, "formation_energy_eV_per_atom": -0.497, "structure_is_from": "the Materials Project"}], "energy_above_that_mixture_meV_per_atom": 81}, "notes_on_the_results": {"notes": ["Through its 4 P, Mg shares edges with 3 Mg and 4 Pd, and corners with 6 Mg (Mg–P–Mg 81 to 139°) and 12 Pd. Through its 4 P, Pd1 shares edges with 6 Mg and 4 Pd, and corners with 4 Mg and 8 Pd (Pd–P–Pd 130 to 131°). Through its 3 P, Pd2 shares edges with 1 Mg and 3 Pd, and corners with 10 Mg and 6 Pd (Pd–P–Pd 90 to 131°).", "No lower state came from starting with parallel spins."]}, "run_times": {"relaxation_and_ground_state": ["The learned potential PET-MAD, first guess at the structure, which DFT may not use (7 atoms): 10 s on 4 vCPUs (Intel Xeon).", "r²SCAN single point, 4 runs (7 atoms): from 10 s (100 k-points, spin-polarised) to 26 s (300 k-points, spin-polarised, light settings) on 4 vCPUs (Intel Xeon), summing to 62 s.", "r²SCAN single point (7 atoms, 864 k-points): 13 s on 16 vCPUs (Intel Xeon).", "r²SCAN relaxation (7 atoms, 392 k-points, 7 steps): 27 s on 16 vCPUs (Intel Xeon).", "r²SCAN single point with band energies (7 atoms, 450 k-points, bands at 514 k-points): 10 s on 16 vCPUs (Intel Xeon).", "Together these used 18 vCPU-minutes."]}}